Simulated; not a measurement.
{"formula": "PtP2O7", "space_group": "P-1", "property": "band gap under pressure", "method": {"name": "r²SCAN, from cells of slightly less and more volume with the shape and atoms relaxed, at 0 K", "program": "dft", "known_error": "In our tests of r²SCAN on nine mostly stiff crystals without moments, the gap's dE/d ln V was on average 1.0 eV from the measured one and its dE/dP 7 meV per GPa, though a soft crystal's error per GPa can be many times that."}, "notes": ["The slopes leave out spin–orbit coupling, which can change them.", "The remaining notes are on the crystal's structure and ground state.", "In our tests on compounds of Rh, Ir, Pd, Pt or Au with oxygen or a halogen, the gap in r²SCAN was typically 30 to 50% narrower than HSE06's, which may itself be too wide."], "structure": {"cell": {"a": 4.744, "b": 6.844, "c": 7.981, "alpha": 91.67, "beta": 91.98, "gamma": 107.39}, "sites": [["Pt", "1a", 0, 0, 0], ["Pt", "1h", 0.5, 0.5, 0.5], ["P", "2i", 0.0436, 0.6476, 0.2674], ["P", "2i", 0.3832, 0.7496, 0.8117], ["O", "2i", 0.107, 0.3271, 0.571], ["O", "2i", 0.1435, 0.8393, 0.1673], ["O", "2i", 0.18, 0.5245, 0.8514], ["O", "2i", 0.1957, 0.8958, 0.815], ["O", "2i", 0.323, 0.5843, 0.2967], ["O", "2i", 0.3767, 0.2216, 0.0497], ["O", "2i", 0.481, 0.7484, 0.6312]], "relaxed_in": "r²SCAN", "starting_structure": "a calculated one from the Open Quantum Materials Database"}, "values": {"gap_slope_with_pressure_meV_per_GPa": 47.1, "gap_slope_with_log_volume_eV": -3.08, "least_direct_gap_slope_with_log_volume_eV": -2.76, "hydrostatic_bulk_modulus_GPa": 65.4}, "ground_state": {"method": "r²SCAN", "program": "dft", "energy_above_hull_meV_per_atom": 0, "band_gap_eV": 1.97, "band_gap_with_spin_orbit_eV": 2.02, "magnetic_order": "none"}, "notes_on_the_results": {"notes": ["With 2% less and more volume (steps of 0.02 in ln V), and the shape and atoms relaxed, the pressure changes by +1.35 and −1.27 GPa, which is a bulk modulus of 65.4 GPa. Each 1% of volume changes a by 0.30%, b by 0.27% and c by 0.23%, and the angles too.", "The r²SCAN gap changes by +64 meV when squeezed and by −59 meV when stretched, so dE/d ln V is −3.08 eV and dE/dP is 47.1 meV per GPa.", "The least direct gap changes by +53 meV when squeezed and by −57 meV when stretched, so its dE/d ln V is −2.76 eV and its dE/dP is 42.2 meV per GPa."]}, "run_times": {"this_property": ["r²SCAN relaxation in a fixed cell, 9 runs (20 atoms, 160 k-points): from 22 s (2 steps) to 39 s (6 steps) on 16 vCPUs (AMD EPYC), summing to 4.7 min.", "r²SCAN single point with band energies, 3 runs (20 atoms): from 10 s (48 k-points, bands at 65 k-points) to 11 s (40 k-points, bands at 67 k-points) on 16 vCPUs (AMD EPYC), summing to 32 s.", "Together these used 84 vCPU-minutes."]}}